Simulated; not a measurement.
{"formula": "Cu5Si", "space_group": "Cm", "property": "optical response and colour of a metal", "method": {"name": "r²SCAN", "program": "dft", "known_error": "In our tests on 21 metals, its reflectance near 633 nm missed the measured one by 4 percentage points in the median, but by 19 to 28 in copper, TiN and AuAl₂, and in an earlier test by 38 in VN."}, "notes": ["The spectrum is that of independent particles, without local fields or spin–orbit coupling. The free electrons' damping isn't calculated, but taken as 0.1 eV. The transitions between bands are smeared by 0.1 eV, and their lifetimes, which would smooth peaks and dips, are left out.", "A reflectance is a flat surface's at normal incidence, and the colour is that of its mirror reflection in daylight. They and ε are means over polarisations. The film is free-standing and has that mean ε, and the sunlight is AM1.5G. The sphere is far smaller than the wavelength, and a value for a range is a mean over photon energy.", "r²SCAN puts the filled d bands of Cu too high, so any transitions from them begin too low, in a true metal by some tenths of an eV.", "The lowest plasmon is taken as the first energy at which ε₁ rises through zero with an ε₂ under 2, or under 5 if that zero is sharp. The strongest peak of energy loss can lie far higher. Over 8 eV ε₁ often grazes zero, so the plasmon can be many eV wide, and another zero could have counted. Its energy hasn't been tested against measurement."], "caution": "The crystal's structure or ground state is in some doubt; see the notes after the results.", "structure": {"cell": {"a": 9.313, "b": 2.614, "c": 5.94, "beta": 105.9}, "sites": [["Cu", "2a", 0, 0, 0], ["Cu", "2a", 0.0445, 0, 0.6016], ["Cu", "2a", 0.3243, 0, 0.6729], ["Cu", "2a", 0.3793, 0, 0.2636], ["Cu", "2a", 0.6641, 0, 0.3322], ["Si", "2a", 0.7127, 0, 0.9354]], "relaxed_in": "r²SCAN", "starting_structure": "a calculated one from the Alexandria database"}, "values": {"unscreened_plasma_energy_of_free_electrons_eV": 6.45, "least_unscreened_plasma_energy_over_polarisations_eV": 6.1, "polarisation_of_plasmon_and_onset": "none, as they are those of the mean ε", "lowest_plasmon_eV": 15.16, "interband_onset_eV": null, "reflectance_percent": {"450 nm": 59, "550 nm": 64, "633 nm": 72, "650 nm": 73}, "permittivity_at_633_nm": {"ε1": -15, "ε2": 17}, "interband_ε2": {"0.5 eV": 81, "0.75 eV": 61, "1 eV": 41, "1.25 eV": 30, "1.5 eV": 23, "2 eV": 16, "3 eV": 10, "5 eV": 6.8}, "plasmonic_quality_−ε1/ε2_at_633_nm": 0.9, "colour_CIELAB": {"L*": 84, "a*": 4, "b*": 5, "C*": 6}, "sunlight_absorbed_by_an_opaque_piece_percent": 29, "daylight_through_a_10_nm_film_percent": 27, "width_of_hyperbolic_range_eV": 0.0, "absorption_of_a_small_sphere_in_water_um2_per_um3": {"400 to 700 nm": 18, "700 to 1350 nm": 3.4}, "mean_interband_ε2_from_800_to_2500_nm": 45}, "ground_state": {"method": "r²SCAN", "program": "dft", "energy_above_hull_meV_per_atom": 53, "magnetic_order": "none"}, "notes_on_the_results": {"notes": ["The free electrons' plasma energy is 6.45 eV (6.6 at 15° from c, 6.6 along b and 6.1 at 31° from a). With the transitions between bands, the lowest plasmon lies at 15.16 eV, where the mean ε₁ rises through zero and ε₂, with the free electrons' part, is 1.2.", "Up to 8 eV, the mean ε₂ of the transitions between bands has a local peak of 80 at 0.5 eV. It is already over 1 at 0.3 eV, the lowest energy that is looked at, so no onset is given. A clear window, in which it stays under 1 just above the plasmon, is looked for only where the plasmon lies under 5 eV.", "At 633 nm, depending on the polarisation, the reflectance runs from 70 to 73%, a contrast of 3 points.", "The absorption of a small sphere of it in water has no strong, clear peak between 0.5 and 5 eV, but rises to 63 μm² per μm³ by 5 eV. The sphere's plasmon needs ε₁ near −3.5 and a small ε₂.", "From 4.83 eV to 5.28 eV, ε₁ is negative for one polarisation and positive for another. But to count as hyperbolic it has to be larger in size than ε₂ in both, and no such range is 0.05 eV wide. Within that stretch it comes nearest at 5.12 eV, where ε is −1.3 + 7.5i at 49° from c and 0.93 + 7.1i along b.", "The remaining notes are on the crystal's structure and ground state.", "Another structure of this formula, one from Alexandria in space group P-62m, lies 38 meV per atom below the crystal."]}, "run_times": {"this_property": ["r²SCAN single point with independent-particle optics (6 atoms, 972 k-points, 24 empty bands, k·p interpolation between the k-points): 34 min on 4 vCPUs (AMD EPYC)."]}}